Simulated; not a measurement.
{"formula": "NbPt3", "space_group": "P2_1/m", "property": "relaxed structure and ground state", "method": {"name": "r²SCAN", "program": "dft", "spin_orbit_shift_from": {"band gap": "r²SCAN+SOC", "formation energy": "r²SCAN+SOC"}, "in_general": "The crystal is relaxed with density functional theory in a plane-wave PAW code, using r²SCAN, a meta-GGA functional, with spin. DFT starts from a learned potential's guess (PET-MAD or PET-OMat) where that lies near the starting structure, and from the starting structure too where the guess goes far. A few collinear magnetic orders are tried wherever a moment survives, and the relaxation keeps the starting symmetry unless such an order lowers it. All this is at 0 K, for perfectly ordered crystals, without zero-point energy, spin–orbit coupling, a Hubbard U or long-range dispersion forces."}, "values": {"volume_Å3_per_atom": 15.65, "density_g_per_cm3": 17.99, "formation_energy_eV_per_atom": -0.724, "cohesive_energy_eV_per_atom": 6.59, "band_gap_eV": 0.0, "formation_energy_with_spin_orbit_eV_per_atom": -0.701, "band_gap_with_spin_orbit_eV": 0.0, "magnetic_order": "none"}, "structure": {"cell": {"a": 4.897, "b": 5.568, "c": 9.343, "beta": 100.69}, "sites": [["Nb", "2e", 0.1199, 0.25, 0.3779], ["Nb", "2e", 0.287, 0.25, 0.8725], ["Pt", "2e", 0.7076, 0.25, 0.1283], ["Pt", "2e", 0.8919, 0.25, 0.6246], ["Pt", "4f", 0.2085, 0.0015, 0.1226], ["Pt", "4f", 0.381, 0.501, 0.6259]], "relaxed_in": "r²SCAN", "starting_structure": "a calculated one from the Materials Project", "before_relaxation": {"space_group": "P2_1/m", "cell": {"a": 4.908, "b": 5.582, "c": 9.37, "beta": 100.65}, "sites": [["Nb", "2e", 0.1201, 0.25, 0.3779], ["Nb", "2e", 0.2867, 0.25, 0.8724], ["Pt", "2e", 0.7069, 0.25, 0.1278], ["Pt", "2e", 0.8907, 0.25, 0.6246], ["Pt", "4f", 0.2083, 0.0016, 0.1228], ["Pt", "4f", 0.3809, 0.5009, 0.6259]]}}, "notes_on_the_results": {"notes": ["Relaxed NbPt₃: space group P2_1/m, 16 atoms in the primitive cell, 15.65 Å³ per atom, 17.99 g/cm³", "Neighbours: Nb1 has 12 Pt at 2.74 to 2.86 Å [anticuboctahedron]. Nb2 has 12 Pt at 2.73 to 2.85 Å [cuboctahedron]. Pt1 has 4 Nb (2 at 2.78, 1 at 2.79 and 1 at 2.85 Å) and 8 Pt at 2.78 to 2.83 Å [cuboctahedron]. Pt2 has 4 Nb (1 at 2.73, 1 at 2.74 and 2 at 2.78 Å) and 8 Pt (2 at 2.77, 2 at 2.83 and 4 at 2.87 Å) [anticuboctahedron]. Pt3 has 8 Pt at 2.77 to 2.87 Å and 4 Nb at 2.80 to 2.86 Å [cuboctahedron]. Pt4 has 8 Pt at 2.77 to 2.87 Å and 4 Nb (2 at 2.80, 1 at 2.81 and 1 at 2.82 Å) [anticuboctahedron]. The shortest Nb–Nb distance is 3.91 Å.", "Formation energy: −0.724 eV per atom, from bcc Nb (space group Im-3m) and fcc Pt (space group Fm-3m).", "Cohesive energy: 6.59 eV per atom, from free atoms. The elements' own are Nb 6.43, Pt 5.68. The calculated values leave out spin–orbit coupling, which lowers the cohesive energy of this crystal by 0.44 eV per atom, to 6.15. That estimate combines the change in its formation energy with those in the elements' own cohesive energies.", "Magnetism: no moments. No lower state came from starting with parallel or opposed spins.", "Band gap (r²SCAN): none, so it is a metal. The density of states at the Fermi level, averaged over about 0.1 eV, is 0.40 per eV per atom.", "In r²SCAN it is a metal with spin–orbit coupling and without it. The coupling lowers the density of states at the Fermi level by 0.01 per eV per atom, to 0.39.", "In r²SCAN the coupling raises the formation energy by 0.023 eV per atom, to −0.701."]}, "run_times": {"this_calculation": ["r²SCAN single point, 2 runs (16 atoms): 13 s (140 k-points, light settings) and 19 s (36 k-points, spin-polarised) on 4 vCPUs (AMD EPYC).", "r²SCAN single point, 10 runs: from 6 s (16 atoms, 168 k-points, light settings) to 32 s (32 atoms, 84 k-points, spin-polarised, light settings) on 16 vCPUs (AMD EPYC), summing to 3.0 min.", "r²SCAN relaxation (16 atoms, 168 k-points, 5 steps): 29 s on 16 vCPUs (AMD EPYC).", "r²SCAN single point with band energies (16 atoms, 192 k-points, bands at 261 k-points): 19 s on 16 vCPUs (AMD EPYC).", "r²SCAN single point with density of states (16 atoms, 72 k-points, 576-point k-mesh for the density of states): 11 s on 16 vCPUs (AMD EPYC).", "r²SCAN+SOC single point with density of states (16 atoms, 72 k-points, 576-point k-mesh for the density of states): 56 s on 16 vCPUs (AMD EPYC).", "Together these used 82 vCPU-minutes."]}}